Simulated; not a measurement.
{"formula": "TlPbInBr6", "space_group": "P-31c", "property": "spin–orbit splittings at the band edges", "method": {"name": "r²SCAN with spin–orbit coupling", "program": "dft", "known_error": "In our tests on 11 semiconductors with no atom heavier than tellurium, r²SCAN's split-off energies were typically 5% under the measured ones (in Carrier and Wei, arXiv:cond-mat/0403409), while its gaps are usually too narrow, and its spin splittings have had only one test against measurement (Sakano et al., arXiv:1205.3005)."}, "notes": ["The bands, and so the gap, were made self-consistent with spin–orbit coupling, with no atom moved.", "The crystal has an inversion, which with time reversal keeps every level twofold, so no band's spins are split.", "The remaining notes are on the crystal's structure and ground state.", "Without spin–orbit coupling, the gap in r²SCAN+rVV10 of a halide of Tl or Pb is typically about 10% too narrow."], "structure": {"cell": {"a": 7.454, "c": 13.382}, "sites": [["Tl", "2b", 0, 0, 0], ["Pb", "2c", "1/3", "2/3", 0.25], ["In", "2d", "2/3", "1/3", 0.25], ["Br", "12i", 0.034, 0.3841, 0.6307]], "relaxed_in": "r²SCAN+rVV10", "starting_structure": "a calculated one from the Alexandria database"}, "values": {"r²SCAN_gap_without_the_coupling_eV": 2.6, "r²SCAN_gap_with_the_coupling_eV": 2.53, "valence_top_at": "Γ", "conduction_bottom_at": "M", "valence_spin_splitting_meV": 0, "valence_spin_splitting_coefficient_α_eV_Å": 0, "conduction_spin_splitting_meV": 0, "conduction_spin_splitting_coefficient_α_eV_Å": 0}, "ground_state": {"method": "r²SCAN+rVV10", "program": "dft", "energy_above_hull_meV_per_atom": 47, "magnetic_order": "none"}, "notes_on_the_results": {"notes": ["Without the coupling, neither edge is a threefold level that lies clear of the other bands, so no split-off energy is given."]}, "run_times": {"this_property": ["r²SCAN single point, 2 runs (18 atoms): 15 s (18 k-points) and 26 s (75 k-points) on 4 vCPUs (Intel Xeon).", "r²SCAN single point with band energies (18 atoms, 18 k-points, bands at 29 k-points): 10 s on 16 vCPUs (Intel Xeon).", "r²SCAN single point with band energies (18 atoms, 18 k-points, bands at 9 k-points): 23 s on 4 vCPUs (Intel Xeon).", "r²SCAN+SOC single point with band energies (18 atoms, 18 k-points, with a search for the band edges over many further k-points): 14 s on 16 vCPUs (Intel Xeon).", "Together these used 11 vCPU-minutes."]}}